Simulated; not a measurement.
{"formula": "Sr2CuGa", "space_group": "R3m", "property": "magnetic ground state among collinear orders", "method": {"name": "r²SCAN+rVV10", "program": "dft", "known_error": "On metals with no moment on V to Ni or in an f shell in our tests, it told rightly whether a magnet has a net moment or is an antiferromagnet in 4 of 7, gave moments to 7 of 18 that have no magnetic order, and made weak magnets' moments several times too large. Its competing phases and elements may have used any of our builds. Put on one zero, their energies agreed within 0.13 meV per atom in nine of ten, but about one magnetic run in fifty ended in another state."}, "notes": ["The polarisation is averaged over about 0.1 eV."], "caution": "Some of these results are doubtful; see the notes after them.", "values": {"magnetic_order": "ferromagnetic", "kind_of_order_is_decided_in_this_method": false, "net_moment_μB_per_formula_unit": 0.25, "magnetisation_T": 0.022, "spin_polarisation_at_fermi_level_percent": 39, "list_of_orders": [{"order": "parallel spins", "energy_meV_per_magnetic_atom": 0}, {"order": "no moments", "energy_meV_per_magnetic_atom": 6.8}]}, "structure": {"cell": {"a": 4.372, "c": 23.716}, "sites": [["Sr", "3a", 0, 0, 0], ["Sr", "3a", 0, 0, 0.1701], ["Cu", "3a", 0, 0, 0.4181], ["Ga", "3a", 0, 0, 0.7517]], "relaxed_in": "r²SCAN+rVV10", "starting_structure": "a calculated one from the Alexandria database"}, "ground_state": {"method": "r²SCAN+rVV10", "program": "dft", "energy_above_hull_meV_per_atom": 22}, "notes_on_the_results": {"notes": ["By their coarse meshes of k-points, the list's energies can be several meV off.", "The magnetic order is undecided, since no order with opposed spins was tried. The values are for parallel spins. The moment lies between the atoms. DFT often gives a metal weak moments that the real one lacks, so this one's may not be real.", "This is the lowest state found from two collinear starts. The list's distances and energies, per magnetic atom, are from rougher runs with fewer k-points, on the structure relaxed from parallel spins. With the two compared states relaxed and with the full k-points, the best other state lies 7.4 meV per magnetic atom higher. Most of the moment lies outside the spheres of the atoms that count as magnetic, so these energies aren't couplings between those atoms' spins. The atoms that count as magnetic here are half of the Sr."]}}